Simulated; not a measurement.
{"formula": "ScRu2In", "space_group": "Fm-3m", "property": "band gap", "method": {"name": "HSE06, without phonons or spin–orbit coupling", "program": "dft", "known_error": "In our tests HSE06 closed several narrow gaps, of up to 0.3 eV, and an optical one of 0.75 eV. A zero can also be false where the real crystal has a lower symmetry."}, "caution": "Some of these results are doubtful; see the notes after them.", "values": {"band_gap_eV": 0.0}, "structure": {"cell": {"a": 6.403}, "sites": [["Sc", "4a", 0, 0, 0], ["Ru", "8c", 0.25, 0.25, 0.25], ["In", "4b", 0.5, 0.5, 0.5]], "relaxed_in": "r²SCAN", "starting_structure": "a calculated one from the Alexandria database"}, "ground_state": {"method": "r²SCAN", "program": "dft", "energy_above_hull_meV_per_atom": 78, "band_gap_eV": 0.0, "magnetic_order": "ferromagnetic", "kind_of_order_is_decided_in_this_method": false}, "notes_on_the_results": {"notes": ["Neither spin has a gap at the Fermi level in HSE06.", "The moments change markedly in HSE06: one on Ru is 0.00 μB, against 0.19 μB in r²SCAN.", "The remaining notes are on the crystal's structure and ground state.", "The magnetic order is undecided, since the lowest states are too close to rank with confidence. DFT often gives a metal weak moments that the real one lacks, so this one's may not be real."]}, "run_times": {"this_property": ["HSE06 single point with band energies (4 atoms, 6×6×6 k-mesh, bands at 5 k-points, spin-polarised): 15 s on 16 vCPUs (AMD EPYC)."]}}